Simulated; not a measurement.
{"formula": "La2Si2O7", "space_group": "P-1", "property": "thermal expansion", "method": {"name": "the quasi-harmonic approximation to first order (Grüneisen's relation), by finite displacements in r²SCAN", "program": "The DFT code for the forces and stresses, with our own scripts for the phonons and their sums", "known_error": "In our test of r²SCAN on 31 insulators without moments, mostly simple and all bonded in three dimensions, the mean coefficient near 300 K was typically 9% from the measured one, and nine in ten were within 20%, while the seven whose axes were compared, all uniaxial, were typically 1 × 10⁻⁶/K off along an axis and 4 at worst, which a crystal that expands more may exceed."}, "notes": ["The phonons are frozen waves at 4 special wavevectors, in supercells of up to 88 atoms, with the crystal pulled and pushed by up to 0.8%.", "The modes and the stiffness are kept as at 0 K, so above 300 K a real crystal's coefficient usually rises further than these do.", "The full quasi-harmonic approximation, which lets the crystal soften as it swells, tends to overshoot in insulators. Here the full approximation takes each frequency as a straight line in the strain. In our test on seven cubic crystals, a fifth to a third of its rise over the first-order value came from that simplification.", "The listed modes are at the volume of 0 K, and their Grüneisen parameters are for pressure from all sides. A single mode's is less sure than a group's, above all at a low frequency.", "Left out are defects, melting and other changes of phase, and any anharmonicity beyond the modes' shift with strain.", "A mean coefficient is over the directions, and at one temperature unless a range is named. The bulk moduli are Reuss's bound. Those at 0 and 300 K are the static lattice's at those temperatures' volumes, so they have only the softening that comes from swelling. The modes are grouped by frequency, and their Grüneisen parameters are weighted by heat capacity. Those, the thermal pressures and any compliances are at the volume of 0 K with zero-point motion, and the mean coefficient is the thermal pressure over three times the modulus there.", "Wavevectors q are in the reciprocal axes of the conventional cell.", "The remaining notes are on the crystal's structure and ground state.", "The gap in r²SCAN is typically 20 to 30% too narrow, by our tests."], "caution": "Some of these results are doubtful; see the notes after them.", "structure": {"cell": {"a": 6.82, "b": 6.875, "c": 12.517, "alpha": 82.84, "beta": 88.3, "gamma": 88.88}, "sites": [["La", "2i", 0.0809, 0.3337, 0.1558], ["La", "2i", 0.2377, 0.7152, 0.3517], ["La", "2i", 0.3226, 0.2631, 0.8615], ["La", "2i", 0.3692, 0.8671, 0.6394], ["Si", "2i", 0.1625, 0.8141, 0.0885], ["Si", "2i", 0.1634, 0.1942, 0.4118], ["Si", "2i", 0.2268, 0.3956, 0.6068], ["Si", "2i", 0.4302, 0.7844, 0.8962], ["O", "2i", 0.0037, 0.3266, 0.9517], ["O", "2i", 0.0182, 0.8663, 0.6546], ["O", "2i", 0.0608, 0.9817, 0.1499], ["O", "2i", 0.0766, 0.4155, 0.7086], ["O", "2i", 0.0926, 0.2832, 0.5242], ["O", "2i", 0.2937, 0.6384, 0.8385], ["O", "2i", 0.2974, 0.3521, 0.3363], ["O", "2i", 0.2995, 0.9035, 0.9827], ["O", "2i", 0.3035, 0.5971, 0.5423], ["O", "2i", 0.3085, 0.67, 0.1655], ["O", "2i", 0.3072, 0.0053, 0.447], ["O", "2i", 0.3804, 0.3151, 0.045], ["O", "2i", 0.4026, 0.2505, 0.6531], ["O", "2i", 0.4886, 0.9621, 0.8039]], "relaxed_in": "r²SCAN", "starting_structure": "a measured one from the Crystallography Open Database"}, "values": {"mean_linear_expansion_at_300_K_1e-6_per_K": 10.5, "expansion_by_axis_at_300_K_1e-6_per_K": {"a": 8.6, "b": 11.4, "c": 9.9}, "principal_expansions_at_300_K_1e-6_per_K": [2.9, 7.1, 22], "mean_linear_expansion_by_temperature_1e-6_per_K": {"100 K": 6.3, "200 K": 9.3, "300 K": 10.5, "400 K": 11.2, "500 K": 11.6, "700 K": 12.0, "1000 K": 12.2, "1300 K": null}, "mean_linear_expansion_from_300_to_1000_K_1e-6_per_K": 11.7, "fully_quasi_harmonic_expansion_at_300_K_1e-6_per_K": 11.1, "mean_gruneisen_parameter_at_300_K": 1.13, "mean_frequency_by_third_of_the_modes_cm-1": {"lowest": 139, "middle": 346, "highest": 799}, "gruneisen_parameter_by_third_of_the_modes": {"lowest": 1.7, "middle": 0.8, "highest": 0.4}, "part_of_mean_expansion_by_third_of_the_modes_1e-6_per_K": {"lowest": 7.1, "middle": 2.9, "highest": 0.6}, "thermal_pressure_at_300_K_MPa_per_K": 2.5, "zero_point_swelling_percent_of_volume": 0.72, "volume_at_300_K_Å3_per_atom": 13.41, "density_at_300_K_g_per_cm3": 5.02, "static_bulk_modulus_GPa": 80, "bulk_modulus_at_0_K_GPa": 78, "bulk_modulus_at_300_K_GPa": 76, "heat_capacity_at_constant_pressure_at_300_K_J_per_K_mol_atoms": 17.7, "specific_heat_at_300_K_J_per_g_K": 0.437, "calculated_wavevectors": [{"at": "q = (0, 0, 1/2)", "percent_of_zone": 25.0, "modes_as_cm-1_and_gruneisen_parameter": [[35, 1.5], [35, 2.1], [37, 2.5], [38, 3.4], [59, 2.6], [63, 1.4], [68, 2.7], [74, 3.1], [80, 2.0], [84, 2.0], [87, 2.5], [88, 2.2], [96, 0.6], [96, 1.5], [102, 2.1], [103, 0.5], [114, 2.1], [114, 2.5], [121, 1.3], [124, 1.1], [136, 2.5], [136, 1.9], [143, 1.3], [143, 0.7], [149, 1.8], [153, 0.8], [155, 2.0], [159, 1.3], [167, 2.3], [170, 1.95], [173, 2.21], [176, 1.85], [177, 1.78], [184, 0.86], [187, 1.84], [189, 1.72], [191, 1.9], [195, 2.45], [198, 1.44], [201, 1.52], [210, 1.12], [218, 1.63], [219, 1.9], [219, 1.82], [221, 1.8], [222, 1.53], [230, 1.7], [234, 1.54], [241, 1.69], [242, 1.65], [244, 1.47], [248, 1.75], [250, 1.57], [250, 1.3], [255, 1.55], [257, 1.44], [265, 1.29], [272, 0.92], [276, 1.19], [289, 0.66], [298, 0.75], [313, 0.87], [319, 0.74], [322, 0.49], [330, 0.77], [333, 0.76], [338, 0.67], [346, 0.53], [350, 0.57], [357, 0.72], [370, -0.07], [386, -0.07], [404, 0.7], [411, 0.67], [416, 0.44], [421, 0.47], [432, 0.5], [435, 0.56], [440, 0.42], [448, 0.28], [457, 0.49], [458, 0.33], [467, 0.3], [469, 0.35], [483, 0.29], [485, 0.37], [489, 0.03], [491, 0.25], [495, 0.3], [497, 0.46], [501, 0.17], [509, 0.18], [533, 0.22], [536, 0.22], [541, 0.35], [545, 0.36], [553, 0.42], [553, 0.44], [562, 0.18], [563, 0.37], [688, 0.55], [692, 0.63], [695, 0.59], [697, 0.68], [836, 0.43], [844, 0.45], [846, 0.53], [848, 0.5], [872, 0.4], [881, 0.5], [887, 0.26], [890, 0.34], [897, 0.3], [898, 0.44], [907, 0.44], [911, 0.46], [917, 0.28], [925, 0.49], [936, 0.3], [939, 0.31], [948, 0.39], [953, -0.01], [953, 0.26], [959, 0.03], [971, 0.28], [973, 0.46], [977, 0.55], [981, 0.44], [993, 0.35], [994, 0.32], [1030, 0.52], [1030, 0.37]]}, {"at": "q = (0, 1/2, 1/2)", "percent_of_zone": 25.0, "modes_as_cm-1_and_gruneisen_parameter": [[53, 0.8], [66, 0.3], [66, 0.2], [70, 1.0], [71, 0.9], [76, 1.9], [80, 1.8], [81, 1.0], [84, 3.1], [90, 1.8], [95, 2.3], [96, 1.5], [103, 1.4], [106, 1.5], [111, 2.4], [114, 2.0], [116, 1.3], [118, 1.4], [120, 2.4], [129, 2.5], [130, 1.1], [137, 1.9], [139, 1.6], [140, 2.0], [150, 0.5], [150, 1.9], [158, 1.9], [160, 1.8], [162, 1.8], [166, 1.9], [173, 2.82], [175, 1.54], [180, 0.96], [187, 1.01], [187, 1.74], [193, 1.93], [194, 2.06], [201, 1.52], [201, 1.94], [209, 1.72], [210, 1.27], [211, 1.77], [218, 1.41], [225, 1.5], [226, 1.25], [227, 1.29], [228, 2.1], [231, 1.42], [236, 1.4], [238, 1.5], [238, 1.38], [243, 1.8], [247, 0.82], [254, 1.29], [259, 1.41], [261, 1.2], [264, 1.03], [273, 0.84], [276, 0.95], [286, 0.8], [296, 0.71], [296, 0.9], [326, 0.17], [326, 0.49], [328, 0.57], [336, 0.83], [348, 0.55], [350, 0.51], [353, 0.88], [355, 0.52], [379, 0.18], [381, 0.21], [393, 0.62], [405, 0.74], [411, 0.43], [423, 0.53], [425, 0.46], [427, 0.66], [444, 0.48], [446, 0.18], [456, 0.12], [458, 0.14], [460, 0.29], [469, 0.44], [471, 0.61], [482, 0.34], [483, 0.32], [492, 0.45], [499, 0.16], [502, 0.2], [504, 0.28], [513, 0.26], [516, 0.42], [527, 0.23], [532, 0.21], [538, 0.14], [547, 0.42], [556, 0.36], [559, 0.47], [564, 0.45], [689, 0.73], [694, 0.49], [696, 0.58], [701, 0.67], [835, 0.46], [837, 0.44], [852, 0.47], [854, 0.5], [868, 0.58], [874, 0.44], [891, 0.41], [892, 0.33], [903, 0.38], [910, 0.34], [913, 0.38], [918, 0.54], [920, 0.22], [921, 0.26], [930, 0.33], [935, 0.41], [946, 0.21], [950, 0.23], [957, -0.07], [964, 0.0], [967, 0.29], [972, 0.48], [975, 0.56], [976, 0.48], [989, 0.31], [1000, 0.34], [1028, 0.42], [1041, 0.39]]}, {"at": "q = (1/2, 0, 1/2)", "percent_of_zone": 25.0, "modes_as_cm-1_and_gruneisen_parameter": [[52, 0.4], [56, 0.5], [63, 1.6], [67, 1.4], [70, 2.6], [77, 1.7], [79, 1.1], [85, 2.4], [86, 2.6], [94, 1.9], [96, 1.1], [96, 1.6], [108, 2.2], [113, 1.5], [117, 1.8], [119, 1.5], [122, 2.0], [123, 1.8], [124, 2.5], [134, 1.1], [136, 1.3], [141, 2.2], [142, 0.7], [145, 1.1], [151, 3.5], [155, 0.8], [162, 1.7], [165, 2.2], [168, 1.1], [173, 1.46], [176, 2.19], [176, 2.06], [180, 1.9], [182, 0.63], [185, 2.33], [189, 1.45], [191, 1.52], [195, 1.41], [200, 1.65], [202, 1.66], [209, 1.95], [212, 1.66], [219, 1.83], [219, 0.42], [220, 1.44], [228, 1.38], [229, 1.01], [232, 1.7], [236, 1.83], [237, 0.98], [243, 1.7], [245, 1.43], [250, 1.31], [254, 1.28], [263, 1.11], [265, 1.15], [266, 1.7], [278, 0.88], [279, 1.45], [289, 0.83], [301, 0.49], [304, 0.65], [318, 0.55], [320, 0.51], [326, 1.11], [333, 0.86], [339, 0.47], [339, 0.31], [358, 0.66], [366, 0.69], [372, 0.19], [373, 0.07], [403, 0.52], [408, 0.72], [409, 0.64], [414, 0.57], [426, 0.17], [433, 0.37], [439, 0.55], [445, 0.08], [447, 0.49], [457, 0.58], [466, 0.19], [469, 0.27], [475, 0.34], [479, 0.51], [481, 0.45], [483, 0.4], [499, 0.17], [499, 0.13], [501, 0.1], [518, 0.23], [522, 0.11], [526, 0.27], [531, 0.3], [543, 0.45], [543, 0.38], [547, 0.42], [567, 0.43], [571, 0.45], [684, 0.55], [696, 0.65], [698, 0.51], [702, 0.74], [839, 0.44], [842, 0.46], [844, 0.49], [845, 0.5], [879, 0.49], [883, 0.39], [888, 0.38], [891, 0.34], [899, 0.42], [900, 0.35], [904, 0.63], [906, 0.25], [915, 0.35], [920, 0.38], [939, 0.3], [943, 0.34], [950, 0.29], [952, 0.07], [958, 0.01], [964, 0.3], [970, 0.37], [975, 0.46], [980, 0.47], [983, 0.45], [987, 0.46], [1011, 0.29], [1017, 0.3], [1042, 0.25]]}, {"at": "q = (1/2, 1/2, 1/2)", "percent_of_zone": 25.0, "modes_as_cm-1_and_gruneisen_parameter": [[69, 1.0], [71, 0.1], [82, 1.8], [84, 1.4], [85, 2.2], [89, 2.8], [90, 3.0], [93, 0.9], [95, 2.0], [97, 1.7], [97, 1.3], [100, 1.3], [103, 1.4], [108, 1.4], [113, 1.4], [120, 1.5], [123, 2.4], [129, 1.1], [131, 2.4], [132, 2.7], [136, 1.6], [140, 1.6], [142, 2.3], [148, 1.2], [150, 1.6], [154, 1.4], [163, 1.0], [164, 2.5], [165, 1.7], [171, 1.16], [172, 1.91], [176, 1.2], [177, 0.96], [181, 1.68], [189, 1.76], [190, 1.15], [194, 1.94], [194, 1.98], [204, 1.86], [206, 1.56], [209, 1.87], [215, 1.35], [217, 1.25], [217, 1.51], [226, 0.76], [226, 1.03], [232, 0.62], [235, 1.68], [237, 1.04], [239, 0.91], [244, 1.1], [246, 0.97], [251, 1.6], [251, 1.83], [259, 1.12], [270, 1.08], [273, 0.66], [276, 1.2], [278, 1.06], [286, 0.99], [296, 0.69], [302, 0.38], [319, 0.67], [330, 0.44], [333, 0.54], [335, 0.72], [339, 0.5], [344, 0.7], [357, 0.5], [360, 0.67], [372, 0.24], [378, -0.19], [384, 0.77], [393, 0.64], [407, 0.74], [419, 0.71], [422, 0.4], [428, 0.29], [439, 0.6], [440, 0.48], [446, 0.27], [456, 0.39], [465, 0.09], [466, 0.39], [477, 0.61], [478, 0.28], [484, 0.55], [486, 0.3], [496, 0.17], [501, 0.13], [504, 0.16], [508, 0.19], [516, 0.33], [523, 0.32], [526, 0.19], [527, 0.33], [551, 0.52], [551, 0.45], [569, 0.5], [571, 0.34], [689, 0.57], [693, 0.68], [698, 0.53], [700, 0.67], [837, 0.45], [839, 0.45], [848, 0.5], [850, 0.51], [872, 0.56], [876, 0.43], [886, 0.35], [887, 0.45], [896, 0.28], [901, 0.34], [909, 0.41], [912, 0.55], [925, 0.27], [925, 0.33], [938, 0.3], [944, 0.27], [945, 0.31], [953, 0.12], [963, -0.11], [965, 0.24], [967, 0.34], [970, 0.56], [981, 0.39], [985, 0.42], [995, 0.34], [1005, 0.39], [1028, 0.3], [1036, 0.35]]}]}, "measured": ["Measured on La2Si2O7 (type G (pseudo-orthorhombic, P21/n), P21/c): density 4.71 g/cm³ (powder, X-ray density).", "Measured on La2Si2O7 (monoclinic, P21/c): density 4.85 g/cm³.", "Measured: volume 13.17 Å³/atom (diffraction)."], "ground_state": {"method": "r²SCAN", "program": "dft", "energy_above_hull_meV_per_atom": 0, "magnetic_order": "none"}, "notes_on_the_results": {"notes": ["As a check, a set that samples the zone more coarsely (one special wavevector, in a supercell of 88 atoms) gives a mean coefficient of 10.4 × 10⁻⁶/K and a mean Grüneisen parameter of 1.12, both at 300 K. In one direction the two sets' coefficients differ by up to 1.4 × 10⁻⁶/K. Both sets were chosen by the learned potentials PET-MAD and PET-OMat, which give 9.8 and 13.2 × 10⁻⁶/K for the mean coefficient at 300 K, on structures that the potentials relaxed and DFT didn't.", "By 1300 K its length in one direction has changed by over 1.7%, beyond which this first-order theory isn't trusted. At face value, and if the crystal stays solid, its mean coefficient is 12.3 × 10⁻⁶/K at 1300 K, which isn't counted as a result.", "In the coarser set of wavevectors, the Grüneisen parameters of the groups of modes differ by up to 0.04, and their mean frequencies by up to 1%.", "Modes with a negative Grüneisen parameter cancel under 1% of what the rest adds to the mean coefficient. In the coarser set that share is 0%.", "In so low a symmetry the expansion's principal directions needn't be the cell's axes. That of the lowest coefficient lies at 46° to a, 77° to b and 43° to c, and that of the highest at 60° to a, 56° to b and 54° to c. At the rate that holds at 300 K, α changes by +0.68°, β changes by +0.74° and γ changes by −0.38° for each 1000 K.", "In DFT the crystal has no imaginary mode at the wavevectors that were calculated for these numbers, near the volume that zero-point motion gives it. It is stable throughout the zone in the learned potentials PET-MAD and PET-OMat, on structures that the potentials relaxed and DFT didn't.", "A separate calculation of its harmonic spectrum, by frozen waves, found no imaginary mode at its own wavevectors."]}, "run_times": {"this_property": ["The learned potential PET-MAD, relaxation, and quasi-harmonic phonons in supercells (44-atom unit cell): 16 min on 16 vCPUs (Intel Xeon).", "The learned potential PET-OMat, relaxation, and quasi-harmonic phonons in supercells (44-atom unit cell): 12 min on 16 vCPUs (AMD EPYC).", "r²SCAN single point, 91 runs (44 atoms, 40 k-points): 27 s to 4.6 min each on 4 vCPUs, summing to 97 min.", "r²SCAN single point, 24 runs (44 atoms, 40 k-points): 3 to 4 s each on one H100 GPU, summing to 78 s.", "r²SCAN single point, 3243 runs: from 7 s (44 atoms, 40 k-points) to 2.7 min (88 atoms, 12 k-points) on 16 vCPUs, summing to 42 h.", "Together these used 684 vCPU-hours and 78 s of an H100."]}}